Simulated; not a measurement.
{"formula": "Ca2Ru2Ga3", "space_group": "C2/m", "property": "relaxed structure and formation energy", "method": {"name": "r²SCAN", "program": "dft", "known_error": "On alloys and other crystals with few anions or none in our tests, it missed measured formation enthalpies by 0.05 eV per atom and volumes by 1.5% on average. Its competing phases and elements may have used any of our builds. Put on one zero, their energies agreed within 0.13 meV per atom in nine of ten, but about one magnetic run in fifty ended in another state."}, "notes": ["A learned potential took the relaxation's first steps, and DFT finished it. No distortion of lower symmetry was looked for, except any that an order of spins or orbitals brings, so the crystal may be unstable against one.", "The hull is built from a list of measured and predicted phases of these elements, in the same method. Most of those were relaxed by a learned potential and then loosely by DFT, which in a few left the potential's cell as it was.", "In our tests the cohesive energies of 22 transition metals missed by 0.4 eV per atom on average, and a compound carries its elements' errors in proportion.", "The states at the Fermi level are averaged over about 0.1 eV.", "A label such as Ga1 counts that element's sites, in the structure's order.", "The formation energy is relative to fcc Ca, hcp Ru and α-Ga.", "Our list of phases has no other structure of this formula, so none was compared."], "structure": {"cell": {"a": 10.57, "b": 3.894, "c": 7.454, "beta": 116.16}, "sites": [["Ca", "4i", 0.3599, 0, 0.2334], ["Ru", "4i", 0.3742, 0, 0.7947], ["Ga", "2a", 0, 0, 0], ["Ga", "4i", 0.1554, 0, 0.4447]], "relaxed_in": "r²SCAN", "before_relaxation": {"source": "a calculated one from the Open Quantum Materials Database", "space_group": "C2/m", "cell": {"a": 10.565, "b": 3.951, "c": 7.434, "beta": 115.85}, "sites": [["Ca", "4i", 0.3573, 0, 0.2319], ["Ru", "4i", 0.3744, 0, 0.7942], ["Ga", "2a", 0, 0, 0], ["Ga", "4i", 0.1512, 0, 0.4448]]}}, "values": {"formation_energy_eV_per_atom": -0.394, "energy_above_hull_meV_per_atom": 53, "cohesive_energy_eV_per_atom": 4.01, "band_gap_eV": 0.0, "states_at_fermi_level_per_eV_per_atom": 0.5, "unenhanced_sommerfeld_coefficient_mJ_per_K2_per_mol_of_atoms": 1.19, "density_g_per_cm3": 5.93, "volume_Å3_per_atom": 19.67, "magnetic_order": "none", "dimensions_of_bonding": 3, "is_polar": false, "nearest_neighbours_Å": {"Ru–Ga": 2.47, "Ca–Ru": 2.91}, "neighbours": {"Ca": "4 Ru (1 at 2.91, 2 at 3.08 and 1 at 3.34 Å), 8 Ga at 3.15 to 3.42 Å and 3 Ca (2 at 3.76 and 1 at 3.77 Å)", "Ru": "5 Ga (2 at 2.47, 2 at 2.57 and 1 at 2.61 Å), 4 Ca (1 at 2.91, 2 at 3.08 and 1 at 3.34 Å) and 1 Ru at 3.04 Å", "Ga1": "4 Ru at 2.47 Å, 2 Ga at 2.98 Å and 6 Ca (4 at 3.36 and 2 at 3.41 Å)", "Ga2": "3 Ru (2 at 2.57 and 1 at 2.61 Å), 3 Ga (2 at 2.65 and 1 at 2.98 Å) and 5 Ca (2 at 3.15, 1 at 3.19 and 2 at 3.42 Å)"}, "lowest_mixture_of_other_formulas": [{"formula": "CaRuGa2", "space_group": "Pnma", "share_of_atoms": 0.571, "formation_energy_eV_per_atom": -0.491, "structure_is_by_analogy": true}, {"formula": "Ca3Ru2Ga3", "space_group": "Pnma", "share_of_atoms": 0.381, "formation_energy_eV_per_atom": -0.438, "structure_is_from": "Alexandria"}, {"formula": "Ru", "share_of_atoms": 0.048}], "energy_above_that_mixture_meV_per_atom": 53}, "notes_on_the_results": {"notes": ["No lower state came from starting with parallel or opposed spins."]}, "run_times": {"relaxation_and_ground_state": ["The learned potential PET-MAD, first guess at the structure, which DFT may not use (7 atoms): 14 s on 4 vCPUs (AMD EPYC).", "r²SCAN single point, 7 runs (7 atoms): from 9 s (240 k-points, light settings) to 28 s (240 k-points, spin-polarised, light settings) on 4 vCPUs (AMD EPYC), summing to 1.9 min.", "r²SCAN single point, 5 runs: from 9 s (7 atoms, 735 k-points) to 16 s (14 atoms, 144 k-points, spin-polarised, light settings) on 16 vCPUs (AMD EPYC), summing to 62 s.", "r²SCAN relaxation, 2 runs (7 atoms): 14 s (288 k-points, 6 steps) and 19 s (735 k-points, 5 steps) on 16 vCPUs (AMD EPYC).", "r²SCAN single point with band energies (7 atoms, 384 k-points, bands at 482 k-points): 13 s on 16 vCPUs (AMD EPYC).", "Together these used 37 vCPU-minutes."]}}